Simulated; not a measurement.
{"formula": "MoS2", "space_group": "P6_3/mmc", "property": "point defect", "of": {"defect": "La on Mo's site"}, "method": {"name": "DD-RSH-CAM supercell at one k-point, with the atoms relaxed from where r²SCAN+rVV10 left them after a search in PBEsol, and corrected for its size, with r²SCAN+rVV10's changes of energy in a larger supercell of 114 atoms", "program": "VASP 6.6.1, with our DFT code for the band gap and the permittivities, and pydefect 0.10.1 for the correction", "known_error": "This sort of defect wasn't checked systematically, but donors' levels deeper than 0.1 eV were 0.4 eV from measured ones on average, and anion vacancies' 0.2 eV; those tests had no larger supercell and no relaxation in the hybrid. This method failed a later check on impurities of many sorts, though it would have passed without the cases in Ge. It missed 6 of 24 measured levels, and we allowed at most a fifth. With each missed one put at a band edge, it was off by 19% of the gap on average, and a guess of mid-gap by 28%. That leaves out 82 more, which it hadn't settled or hadn't been run for. Of the 17 in hosts other than Ge it missed 3, and was off by 14%, against that guess's 25%."}, "notes": ["Charges from +1 to −2 were calculated, in a supercell of 54 atoms whose images lie 9.5 Å apart. There, at one mean-value k-point, away from Γ, VASP relaxed 14 defect structures with PBEsol, and then, with r²SCAN+rVV10, the best at each charge that the defect held. A relaxation stops, often at its first step in the second functional, once it is predicted to gain under 4 meV more in the first or 8 meV in the second, and that gain is counted. One that runs out of steps may have up to 50 meV left. The size correction (after Kumagai and Oba) uses a static permittivity of 5.8 to 14.8 by axis.", "Where La has a partly filled d or f shell, its levels are less sure, since its starting structures and spins come from semilocal functionals, and a hybrid too can misplace such a shell."], "caution": "Some of these results are doubtful; see the notes after them.", "values": {"host_band_gap_eV": 1.47, "stable_charges": [0, -1, -2], "further_charges_may_be_stable": true, "transition_levels": [{"charges": "0/-1", "above_valence_band_eV": 0.38, "below_conduction_band_eV": 1.09}, {"charges": "-1/-2", "above_valence_band_eV": 0.73, "below_conduction_band_eV": 0.74}], "capture_of_a_carrier": {"charge_before": 0, "captures": "electron", "zero_phonon_line_eV": 1.09, "relaxation_energy_eV": 0.02, "mean_phonon_energy_meV": null, "huang_rhys_factor": null, "classical_barrier_to_nonradiative_capture_eV": null, "emission_peak_if_radiative_eV": 1.07, "emission_width_at_300_K_eV": 0.08}}, "structure": {"cell": {"a": 3.173, "c": 12.435}, "sites": [["Mo", "2c", "1/3", "2/3", 0.25], ["S", "4f", "1/3", "2/3", 0.6249]], "relaxed_in": "r²SCAN+rVV10", "starting_structure": "a measured one from the Crystallography Open Database"}, "ground_state": {"method": "r²SCAN+rVV10", "program": "our DFT code", "energy_above_hull_meV_per_atom": 0, "magnetic_order": "none"}, "notes_on_the_results": {"notes": ["VASP then relaxed the perfect cell and four of the defect's structures in DD-RSH-CAM, on the same lattice but without dispersion forces. The perfect cell's atoms moved by up to 0.02 Å, which gained 0.23 eV, and the defect's structures were given the same moves beforehand. The valence-band top is the perfect cell's highest level, moved by r²SCAN's step from its k-point to the true top. The gap of 1.47 eV is DD-RSH-CAM's by our DFT code on r²SCAN's structure, less the 0.01 eV by which relaxing narrowed it at the cell's k-point. DD-RSH-CAM's share of exact exchange falls from 100% at short range to 8% at long range, which is the inverse of the crystal's electronic permittivity, and is half way between at 0.3 Å. Where a band edge is made of d levels whose shell isn't full, DD-RSH-CAM's gap can be far too wide: by 1 to 3 eV in the monoxides from MnO to NiO (Liu et al., 2020, J. Phys.: Condens. Matter 32, 015502). In our tests it is 0.7 eV too wide in TiO₂, whose shell is empty, and in LiCoO₂, whose cobalt has no moment, it is 6.5 eV where HSE06 gives 4.2.", "With r²SCAN+rVV10, VASP also relaxed the states that are stable or nearly so in a larger supercell, of 114 atoms whose images lie 13.8 Å apart, and corrected them likewise. That changed their energies by −0.66 eV at 0, −0.54 eV at −1 and −0.71 eV at −2. DD-RSH-CAM wasn't run in that cell, and its energies at those charges are given the same changes. A still larger cell might move a level by up to as much again, either way.", "As the Fermi level rises through the gap, the defect's charge goes from 0 to −1, then −2. (0/−1) lies 0.38 eV above the valence-band top and 1.09 eV below the conduction-band bottom. (−1/−2) lies 0.73 eV above the valence-band top and 0.74 eV below the conduction-band bottom. No positive state was found to be stable in the gap.", "Counting from the valence-band top, the study from r²SCAN+rVV10's energies, in HSE06's gap of 1.5 eV, has (0/−1) at 0.40 eV; (−1/−2) at 0.70 eV. That puts (0/−1) 1.08 eV and (−1/−2) 0.77 eV below HSE06's conduction-band bottom.", "At a charge of −1, with two unpaired electrons and 82% of the atoms' spin on six Mo, it has 6 S at 2.70 Å and 6 Mo at 3.27 Å, where Mo had 6 S at 2.39 Å and 6 Mo at 3.17 Å. At a charge of −2, with one unpaired electron and 78% of the atoms' spin on four Mo, it has 6 S at 2.69 Å and 6 Mo at 3.24 to 3.27 Å, where Mo had 6 S at 2.39 Å and 6 Mo at 3.17 Å. At a charge of 0, with one unpaired electron and 87% of the atoms' spin on six Mo, it has 6 S at 2.70 Å and 2 Mo at 3.27 Å, where Mo had 6 S at 2.39 Å and 2 Mo at 3.17 Å.", "The defect's own relaxation in DD-RSH-CAM gained 0.03 eV at +1, 0.02 eV at 0, 0.02 eV at −1 and 0.02 eV at −2.", "At a charge of 0 the defect can capture an electron from the conduction-band bottom, which frees 1.09 eV. The atoms then move, by 0.4 amu^½ Å in mass-weighted distance, and give 0.02 eV to phonons, so the emission peaks at 1.07 eV. They relax too little within the cell for the phonons' energy to be told from noise, but by a classical estimate the band is 0.08 eV wide at half its height at 300 K. As it came, that energy is 35 meV, for a Huang–Rhys factor of 0.6, which is only for information. The two states' parabolas cross 14.0 eV up, which is the classical barrier to capture without light. Any error in DD-RSH-CAM's gap passes into these energies. With so little relaxation the barrier can't be told from noise either. This hybrid's light wasn't checked against measurement.", "No charge more negative than −2 was calculated, though it may reach one, so a level may be missing. This La has three valence electrons fewer than the Mo that it replaces, so the defect could take electrons as far as a charge of −3, and may well have further acceptor levels. Each charge's spin was chosen at a k-point that splits degenerate levels, and in PBEsol unless another came close there, so a higher one may be the true one. At a charge of 0, −1 and −2 the larger supercell changed the energy by far more than is usual, so the two cells may have relaxed to different structures, and the energies and levels there are less sure. Only the nearest neighbours are listed, so longer bonds may be left out.", "In r²SCAN another spin lay about as low at a charge of −1. The hybrid may not have been run with that spin, so such a charge may be more stable than it seems here.", "The functionals r²SCAN+rVV10, HSE06 and DD-RSH-CAM agree that this defect can turn negative (an acceptor level), and that it is stable at a charge of 0, −1 and −2. A level counts here however deep it is, and needn't dope the crystal. Further charges may be stable in each. Of the levels that can be compared, (−1/−2) differs most: r²SCAN+rVV10, HSE06 and DD-RSH-CAM put it 48%, 51% and 50% of the way up their gaps, and differ by 3% of the gap. These results aren't independent: each hybrid starts from r²SCAN+rVV10's structures and spins and tries no other charge, and r²SCAN+rVV10 takes HSE06's band edges.", "Across a series of dopants on Mo's site in this crystal, r²SCAN+rVV10, HSE06 and DD-RSH-CAM agree on the trend of the levels that all three give as values. Among 20 dopants, 224 pairs of those levels have the same charges and lie at least 5% of the gap apart in some functional, and all three put 224 of these pairs in the same order. That leaves out any level that one of them doesn't settle, on which they may agree less. On whether a dopant can turn positive, negative, both or neither anywhere in the gap, they agree for 19 of the 20 whose stable charges all three give.", "The remaining notes are on the crystal's structure and ground state.", "At its size, the gap in r²SCAN+rVV10 is typically 20 to 40% too narrow, by our tests, and can be under half the real one."]}, "run_times": {"this_property": ["Our DFT code, r²SCAN DFPT permittivity and Born charges with their ground state (6 atoms, 243 k-points, further k-points of its own for the field's response): 32 s on 4 vCPUs (Intel Xeon).", "Our DFT code, RPA@r²SCAN dielectric matrix at one q-point with its ground state (6 atoms, 9 k-points, 973 empty bands, 150 eV screening cutoff): 5 s on 16 vCPUs (AMD EPYC).", "Our DFT code, DD-RSH-CAM single point (6 atoms, 243 k-points): 16 s on 16 vCPUs (AMD EPYC).", "Our DFT code, DD-RSH-CAM's screened stand-in single point with band energies (6 atoms, 243 k-points, bands at 4 k-points): 43 s on 16 vCPUs (AMD EPYC).", "Our DFT code, r²SCAN single point, 2 runs (6 atoms): 4 s (98 k-points) and 9 s (432 k-points) on 4 vCPUs (Intel Xeon).", "Our DFT code, r²SCAN single point with band energies, 4 runs (6 atoms): from 7 s (98 k-points, bands at 8 k-points) to 11 s (98 k-points, bands at 79 k-points) on 4 vCPUs (Intel Xeon), summing to 34 s.", "Our DFT code, HSE06 single point with band energies (6 atoms, 243 k-points, bands at 4 k-points): 47 s on 16 vCPUs (Intel Xeon).", "Our DFT code, r²SCAN DFPT Γ-point phonons, permittivity and Born charges with their ground state (6 atoms, 243 k-points, further k-points of its own for the field's response): 12 s on 16 vCPUs (Intel Xeon).", "pydefect, finite-size charge corrections, 22 runs: 1 to 4 s each on 4 vCPUs (AMD EPYC), summing to 50 s.", "Its runs, timed or not, include those on the perfect crystal, and the semilocal search for the defect's structures."]}}